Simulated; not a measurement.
{"formula": "CsAcTa2O7", "space_group": "P4/mmm", "property": "Bader charges", "method": {"name": "r²SCAN, with Bader's analysis of the density", "program": "our DFT code", "known_error": "In our tests on over 100 crystals, our DFT code's and VASP's mean charges of an element differed by 0.01 e in the median, and by about 0.3 e at most, in perchlorates, where our DFT code's match a calculation with all the electrons."}, "notes": ["Sites are numbered by element in the order of the structure's list, and are given only where an element's atoms differ by 0.05 e or more.", "A Bader charge is not an oxidation state: in a salt it's usually smaller, and in an alloy it also counts how the atoms share the space.", "Our own script averages the atoms' charges, and gives any maximum of the density on a bond between two like atoms of a non-metal or metalloid to those atoms.", "The values leave out spin–orbit coupling.", "The remaining notes are on the crystal's structure and ground state.", "The gap in r²SCAN is typically 20 to 30% too narrow, by our tests."], "structure": {"cell": {"a": 3.916, "c": 11.51}, "sites": [["Cs", "1a", 0, 0, 0], ["Ac", "1b", 0, 0, 0.5], ["Ta", "2h", 0.5, 0.5, 0.2969], ["O", "1d", 0.5, 0.5, 0.5], ["O", "2h", 0.5, 0.5, 0.1426], ["O", "4i", 0, 0.5, 0.3322]], "relaxed_in": "r²SCAN", "starting_structure": "a calculated one from the Alexandria database"}, "values": {"mean_charges_e": {"Cs": 0.9, "Ac": 2.31, "Ta": 2.96, "O": -1.3}, "charges_of_unlike_sites_e": {"O1": -1.45, "O2": -1.16, "O3": -1.34}, "mean_basin_volumes_Å3": {"Cs": 34.6, "Ac": 19.4, "Ta": 9.5, "O": 14.8}}, "ground_state": {"method": "r²SCAN", "program": "our DFT code", "energy_above_hull_meV_per_atom": 0, "magnetic_order": "none"}, "run_times": {"this_property": ["Our DFT code, r²SCAN single point with Bader charges (11 atoms, 200 k-points): 27 s on 4 vCPUs (Intel Xeon)."]}}